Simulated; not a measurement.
{"material": "amorphous Ge₃₉Si₁₀Te₃₁Se₂₀", "family": "selector and phase-change alloys", "design": {"base": "Ge", "second": "Si", "second_percent": 10, "third": "Se", "third_percent": 20, "fourth": "Te", "fourth_percent": 31}, "nominal_atomic_percent": {"Ge": 39.0, "Se": 20.0, "Si": 10.0, "Te": 31.0}, "method": "One cell of this glass, which learned potentials quenched from the melt and DFT then relaxed. One cell's values scatter about the glass's. The melts were cooled under a load, which was chosen to bring six trial glasses near their measured densities. So fast a quench leaves more disorder than a real glass has, and the composition may really crystallise or unmix. VASP then calculated the cells in r²SCAN+rVV10 at one k-point, without spin. A cell counts as relaxed if no force is over 0.15 eV/Å. A learned potential proposes how the ions follow a strain or a field, and directions in which it slides are pinned. That can leave one cell's modulus a fifth too high. The moduli are Voigt's averages, an upper bound. Neighbours are counted within 0.4 Å of the sum of their covalent radii but not across four-membered rings, and their means are over the atoms. The mean bond length averages each kind of bond's median. The formation energy is from the elements' crystals and molecules, whose runs had their own cutoff and k-meshes, with no correction. The electrons' responses are plain r²SCAN's. The spectrum is of independent electrons on a finer mesh, with the empty bands raised by HSE06's shift. Tauc's line is fitted where α is 100,000 to 400,000 per cm. The index is at 1550 nm, from that spectrum alone. The index leaves out the defects' absorption, below the Tauc gap or under 0.25 eV in r²SCAN. A nearly gapless cell's index can be a fifth from the others'.", "check_against_measurements": {"summary": "Against measurements on chalcogenide films and glasses, this method's mean error, and its root-mean-square error in a change, were: density 3% low and 4% (32 cases, and 1 with no value); Young's modulus 14% low and 20% (32 cases); index 7% high and 11% (18 cases); dielectric constant κ 4% high and 24% (8 cases, and 2 with no value); Tauc gap 22% low and 29% (27 cases). Over amorphous materials of all sorts, they were 1% high and 2% for 50 bond lengths, and 1% high and 13% for 53 coordination numbers. Between like materials the Tauc gap did no better than predicting no change. There were too few cases to judge dielectric constant κ. No formation energy or thermal conductivity was compared.", "properties": {"density": {"bar": "met", "least_change_taken_as_resolved": "10%"}, "Young's modulus": {"bar": "missed, with an error in a change of 20%, against a bar of 13% and 44% for predicting no change", "least_change_taken_as_resolved": "22%"}, "refractive index": {"bar": "missed, with an error in a change of 11%, against a bar of 3.5% and 22% for predicting no change", "least_change_taken_as_resolved": "13%"}, "mean bond length": {"bar": "missed, with an error in a change of 2.7% among films, against a bar of 2% and 22% for predicting no change", "least_change_taken_as_resolved": "4%"}, "mean coordination number": {"bar": "missed, with an error in a change of 13% (15% among films), against a bar of 10% and 69% for predicting no change", "least_change_taken_as_resolved": "17%"}}, "failed": {"Tauc gap, between like materials": "an error in a change of 29%, against a bar of 9% and 24% for predicting no change"}}, "atoms_in_the_cell": {"Ge": 39, "Se": 20, "Si": 10, "Te": 31}, "density_g_per_cm3": 4.956, "youngs_modulus_gpa": 30.457, "mean_coordination": 2.96, "mean_bond_length_angstrom": 2.574, "formation_energy_ev_per_atom": -0.031, "bulk_modulus_gpa": 21.158, "shear_modulus_gpa": 12.085, "failures": [], "structure_from_the_learned_potential": {"cubic_cell_side_angstrom": 14.314, "positions_angstrom": {"Ge": [[7.445, 12.243, 0.159], [10.028, 0.708, 1.932], [2.086, 8.695, 9.905], [12.109, 3.755, 12.056], [9.602, 1.212, 11.518], [6.718, 4.218, 4.627], [5.377, 9.645, 8.615], [2.795, 10.013, 1.274], [2.197, 0.573, 13.632], [9.222, 12.659, 1.941], [10.711, 8.735, 1.75], [11.158, 11.954, 13.261], [8.865, 6.058, 8.223], [10.523, 2.251, 3.816], [9.246, 6.846, 13.013], [8.901, 3.28, 5.335], [11.711, 10.189, 11.573], [1.068, 11.996, 1.365], [12.668, 13.952, 13.087], [3.673, 4.67, 3.421], [12.803, 1.403, 11.333], [13.168, 5.746, 10.7], [2.982, 13.048, 6.674], [11.333, 3.284, 0.166], [5.135, 12.292, 3.977], [4.207, 0.448, 11.913], [10.942, 2.71, 8.283], [4.421, 1.169, 6.602], [6.469, 1.848, 8.017], [4.581, 13.162, 1.649], [7.258, 12.554, 9.457], [0.899, 8.503, 5.998], [7.373, 10.277, 7.034], [13.393, 8.414, 0.87], [3.091, 5.821, 8.515], [13.09, 3.847, 5.17], [11.112, 11.192, 1.344], [2.462, 6.534, 0.12], [3.277, 9.344, 5.375]], "Se": [[13.878, 5.965, 0.908], [4.465, 7.623, 9.77], [0.847, 2.586, 13.615], [4.003, 2.881, 11.446], [10.322, 4.835, 6.478], [3.058, 13.793, 9.793], [12.239, 1.503, 5.29], [8.335, 8.02, 10.953], [2.56, 7.085, 2.772], [13.946, 10.537, 6.402], [0.721, 13.964, 7.012], [11.276, 0.406, 9.771], [3.86, 6.247, 6.176], [0.922, 7.244, 8.135], [2.804, 2.683, 7.522], [2.673, 11.721, 4.467], [9.01, 12.72, 12.563], [8.501, 12.632, 4.222], [13.465, 10.882, 10.077], [7.497, 7.253, 6.476]], "Si": [[5.987, 5.573, 6.483], [9.939, 9.354, 10.121], [1.774, 3.235, 11.596], [8.053, 10.381, 4.595], [0.583, 5.986, 2.953], [1.748, 0.912, 8.601], [0.391, 2.126, 10.025], [12.459, 10.329, 8.075], [5.846, 5.607, 0.579], [8.997, 11.028, 8.727]], "Te": [[5.993, 9.84, 3.261], [6.447, 4.443, 8.743], [9.855, 3.923, 10.654], [1.449, 5.727, 11.577], [8.38, 8.69, 0.475], [12.213, 7.926, 12.763], [5.781, 10.98, 10.848], [0.654, 12.729, 13.073], [12.552, 1.021, 1.055], [4.095, 11.625, 13.921], [1.079, 3.566, 3.478], [4.88, 7.802, 14.136], [2.977, 10.479, 7.917], [10.769, 12.024, 7.264], [7.165, 4.949, 12.885], [5.281, 2.082, 4.222], [11.476, 4.418, 2.673], [8.828, 2.448, 0.397], [2.222, 0.118, 1.974], [13.401, 7.208, 4.572], [7.184, 6.0, 2.752], [8.72, 1.212, 6.884], [11.335, 8.067, 8.416], [6.257, 0.419, 0.452], [10.078, 8.94, 4.358], [4.027, 3.898, 0.825], [1.342, 9.039, 13.592], [7.063, 0.734, 10.424], [6.261, 12.692, 7.043], [13.613, 3.856, 8.541], [13.133, 12.146, 2.726]]}}, "structure_relaxed_by_dft": {"cubic_cell_side_angstrom": 14.257, "positions_angstrom": {"Ge": [[7.335, 12.045, 0.102], [9.884, 0.7, 1.874], [2.166, 8.856, 9.809], [12.052, 3.802, 12.034], [9.599, 1.177, 11.51], [6.6, 4.172, 4.619], [5.461, 9.564, 8.558], [3.548, 9.473, 1.392], [2.197, 0.643, 13.598], [9.057, 12.606, 1.899], [10.779, 9.017, 1.765], [11.145, 12.053, 13.144], [8.879, 6.124, 8.197], [10.318, 2.182, 3.813], [9.403, 6.568, 12.749], [8.79, 3.282, 5.376], [11.702, 10.28, 11.495], [1.136, 11.882, 1.34], [12.635, 14.027, 13.047], [3.659, 4.508, 3.543], [12.749, 1.477, 11.281], [13.057, 5.742, 10.6], [2.742, 12.999, 6.309], [11.25, 3.263, 0.196], [4.934, 12.182, 3.982], [4.162, 0.432, 11.763], [10.927, 2.648, 8.237], [4.448, 1.057, 6.708], [6.41, 1.993, 8.103], [4.468, 13.106, 1.664], [7.206, 12.6, 9.408], [0.914, 8.415, 6.033], [7.408, 10.29, 7.006], [13.128, 8.227, 0.879], [3.064, 5.783, 8.549], [12.959, 3.709, 5.15], [11.123, 11.397, 1.282], [2.32, 6.346, 0.162], [3.251, 9.118, 5.168]], "Se": [[13.727, 5.856, 0.961], [4.473, 7.616, 9.754], [0.794, 2.645, 13.552], [3.96, 2.9, 11.382], [10.316, 4.811, 6.448], [3.023, 13.744, 9.647], [12.126, 1.365, 5.163], [8.344, 8.045, 10.935], [2.529, 6.942, 2.853], [13.913, 10.469, 6.315], [0.553, 13.899, 6.978], [11.265, 0.371, 9.733], [3.833, 6.322, 6.22], [0.909, 7.302, 8.223], [2.757, 2.676, 7.403], [2.459, 11.464, 4.188], [8.94, 12.625, 12.461], [8.622, 12.598, 4.265], [13.517, 10.917, 10.012], [7.498, 7.253, 6.391]], "Si": [[5.969, 5.59, 6.472], [9.919, 9.407, 10.08], [1.739, 3.27, 11.537], [8.137, 10.372, 4.59], [0.534, 5.887, 3.018], [1.695, 0.931, 8.501], [0.373, 2.176, 9.949], [12.478, 10.351, 8.042], [5.858, 5.576, 0.622], [8.986, 11.081, 8.706]], "Te": [[6.057, 9.805, 3.259], [6.478, 4.603, 8.803], [9.799, 3.888, 10.568], [1.389, 5.778, 11.54], [8.625, 8.258, 0.522], [12.221, 7.964, 12.622], [5.768, 10.926, 10.795], [0.627, 12.763, 12.966], [12.482, 1.012, 1.125], [3.909, 11.507, 13.889], [1.032, 3.454, 3.439], [4.786, 7.731, 13.912], [3.137, 10.434, 7.672], [10.801, 12.082, 7.286], [7.072, 4.975, 12.774], [5.294, 1.916, 4.255], [11.273, 4.408, 2.702], [8.715, 2.471, 0.345], [2.203, 0.218, 1.986], [13.311, 7.065, 4.683], [7.25, 5.968, 2.726], [8.648, 1.226, 6.972], [11.306, 8.112, 8.359], [6.204, 0.311, 0.384], [10.208, 8.899, 4.348], [4.091, 3.84, 0.911], [1.269, 9.133, 14.161], [6.996, 0.828, 10.477], [6.186, 12.646, 6.984], [13.593, 3.937, 8.462], [13.074, 12.238, 2.75]]}}, "run_times": ["melt and quench on a learned NEP in LAMMPS, and an anneal on PET-MAD-S 1.6, 6 runs (100 atoms): 1,511 to 1,551 s each on 4 vCPUs (AMD EPYC).", "r²SCAN+rVV10 relaxation in VASP, 6 runs (100 atoms): 465 to 1,020 s each on 16 vCPUs (AMD EPYC, Intel Xeon).", "r²SCAN response to a field in VASP, 3 runs (100 atoms): 1,201 to 2,413 s each on 16 vCPUs (AMD EPYC, Intel Xeon).", "r²SCAN+rVV10 force constants in VASP, 3 runs (100 atoms): 588 to 713 s each on 16 vCPUs (AMD EPYC).", "r²SCAN+rVV10 elastic constants in VASP, 6 runs (100 atoms): 674 to 1,163 s each on 16 vCPUs (AMD EPYC, Intel Xeon).", "HSE06 levels in VASP, 4 runs (100 atoms): 156 to 191 s each on 16 vCPUs (AMD EPYC, Intel Xeon).", "r²SCAN optical spectrum in VASP, 4 runs (100 atoms): 417 to 704 s each on 16 vCPUs (AMD EPYC, Intel Xeon).", "r²SCAN response to a field in VASP, with no result: 6,408 s on 16 vCPUs (AMD EPYC)."]}